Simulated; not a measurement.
{"formula": "Sr3CaO4", "space_group": "Pm-3m", "property": "lattice thermal conductivity", "of": {"temperature_K": 600}, "method": {"name": "the phonons' Boltzmann equation with three-phonon, four-phonon and isotope scattering, and wave-like tunnelling between branches, on forces from r²SCAN", "program": "The DFT code, phono3py 4.13 and FourPhonon 1.3, with our own scripts for the force constants", "known_error": "In our tests near 300 K, some in PBEsol, crystals that were too anharmonic for this method or had imaginary modes came out at 0.3 to 4 times the measured value."}, "notes": ["Sr and Ca are ordered here on sites with like surroundings, over which a real sample may mix them at random. The conductivity is the ordered model's. Scattering by disorder is left out, so the disordered alloy's may be several times lower, above all where it mixes unlike masses.", "An element's sites are numbered in the order in which the structure lists them.", "Wavevectors q are in the reciprocal axes of the conventional cell.", "The remaining notes are on the crystal's structure and ground state.", "The gap in r²SCAN is typically 20 to 30% too narrow, by our tests."], "caution": "Some of these results are doubtful; see the notes after them.", "structure": {"cell": {"a": 5.082}, "sites": [["Sr", "3c", 0, 0.5, 0.5], ["Ca", "1a", 0, 0, 0], ["O", "1b", 0.5, 0.5, 0.5], ["O", "3d", 0.5, 0, 0]], "relaxed_in": "r²SCAN", "starting_structure": "a calculated one from the Materials Project"}, "values": {"conductivity_W_per_m_K": null}, "ground_state": {"method": "r²SCAN", "program": "dft", "energy_above_hull_meV_per_atom": 37, "magnetic_order": "none"}, "notes_on_the_results": {"notes": ["The conductivity isn't settled, since at 600 K the calculated widths of its phonons are on average 36.9% of their frequencies, counting none as over 100%, and we trust this perturbation theory only up to 8%. Without four-phonon scattering, whose calculated rates are unsure once they are so high, the mean width would be 13.2%. The fitted force constants give no imaginary phonon.", "The solution itself came to 1.32 W/(m K), as a mean over directions. That and the figures below may be far off, and count as no values. In our tests, crystals that were too anharmonic mostly came out at 0.4 to 0.9 times their measured conductivities, but CuI at 4 times. The force constants were fitted to the forces in 62 randomly displaced supercells, with Born charges found by perturbation theory with r²SCAN.", "The heat capacity is 2.45 MJ/(m³ K). In displacements as large as classical thermal motion's, the cubic forces are 20% of the harmonic ones. The strongest bonds set that figure, which says little of a loosely held atom. Over all the modes, most of which carry little heat, the phonons' widths are on average 36.9% of their frequencies, and would be 13.2% without four-phonon scattering. Four-phonon collisions make 46% of the scattering of those that carry the heat.", "Half of the heat is carried by phonons below 44 cm⁻¹, and nine tenths below 334, in a spectrum that reaches 493. Half is carried by free paths of over 15 nm, in modes that hold 0.25% of the heat capacity. Half is carried by phonons that are faster than 3.5 km/s, and half by those that live longer than 2.6 ps. These medians follow whichever modes still carry the heat, so more scattering can raise them.", "By frequency, in steps of 50 cm⁻¹ from zero, the shares of the heat are 53, 18, 5, 5, 3, 3, 2 and 6%, with 4% above 400. By branch, counted from the lowest at each wavevector, the first 6 carry 38, 23, 11, 0, 1 and 1%, and the other 18 together 26%.", "These are the 8 modes with the largest shares of the heat on this mesh of 1,331 wavevectors, each with its number of equivalent wavevectors, its frequency, speed and lifetime, and their joint share: branch 1 at q = (1/11, 0, 0), ×6, 21 cm⁻¹, 3.5 km/s, 38 ps, 14.3%; branch 2 at q = (1/11, 0, 0), ×6, 21 cm⁻¹, 3.5 km/s, 38 ps, 14.3%; branch 1 at q = (1/11, 1/11, 0), ×12, 30 cm⁻¹, 3.5 km/s, 15 ps, 9.9%; branch 3 at q = (1/11, 1/11, 0), ×12, 52 cm⁻¹, 6.0 km/s, 2.6 ps, 5.0%; branch 1 at q = (2/11, 1/11, 0), ×24, 46 cm⁻¹, 3.3 km/s, 5.1 ps, 4.7%; branch 3 at q = (1/11, 0, 0), ×6, 38 cm⁻¹, 6.2 km/s, 2.5 ps, 3.0%; branch 3 at q = (1/11, 1/11, 1/11), ×8, 63 cm⁻¹, 6.0 km/s, 2.1 ps, 2.4%; branch 1 at q = (2/11, 0, 0), ×6, 41 cm⁻¹, 3.2 km/s, 7.1 ps, 1.6%. The modes nearest Γ also stand for the longer waves that the mesh misses, so their shares, and those of the lowest frequencies, depend on the mesh. The four-phonon rates are sampled at random, so the lifetime and share of a mode that is scattered mostly that way can be far off.", "It would be 94% higher without four-phonon scattering, the same with one isotope of each element, and the same by relaxation times. The rise without four-phonon scattering is more than those collisions' share suggests, partly since it rests on modes with little other scattering, which are sampled coarsely. Tunnelling between modes gives 36% of it, or 0.48 W/(m K), which is left out of the shares of the heat above. Our own correction for the longest sound waves, which phono3py's mesh samples poorly, gives 12% of the conductivity. In grains of 100 nm, whose walls scatter every phonon, it is 1.09 W/(m K), or 83% as much. Of the heat in those grains, tunnelling aside, half is carried below 62 cm⁻¹ and nine tenths below 372, and the lowest three branches carry 61%. Tunnelling isn't calculated again for the mean values without four-phonon scattering, with one isotope of each element and in grains, but is held at 0.48 W/(m K).", "By the fitted force constants, the lowest optical mode at Γ is 85 cm⁻¹, with 64% of its kinetic energy on O (64% on O2) and 36% on Ca; and the lowest mode of the waves that double the cell, at X, is 93 cm⁻¹, moving the atoms mostly across the wavevector, with 91% of its kinetic energy on Sr.", "At 600 K its phonons are strongly damped. Heat then also shifts their frequencies, which is left out, and can change the value by a third or more.", "A separate calculation of its harmonic spectrum, by frozen waves, found no imaginary mode at its own wavevectors.", "The remaining notes are on the crystal's structure and ground state.", "Another structure of this formula, one from Alexandria in space group Cmmm, lies 11 meV per atom below the crystal."]}, "run_times": {"this_property": ["Drawing of randomly displaced supercells: 1 s on 4 vCPUs (Intel Xeon).", "r²SCAN single point, 64 runs: from 4 s (24 atoms, 2×2×2 k-mesh) to 56 s (40 atoms, 2×2×2 k-mesh) on 4 vCPUs, summing to 18 min.", "r²SCAN single point, 2 runs (40 atoms, 12 k-points): 8 to 10 s each on 16 vCPUs (AMD EPYC).", "r²SCAN DFPT permittivity and Born charges with their ground state (8 atoms, 5×5×5 k-mesh, further k-points of its own for the field's response): 9 s on 4 vCPUs (Intel Xeon 6975P-C).", "phono3py and FourPhonon, phonon Boltzmann transport with three-phonon scattering and randomly sampled four-phonon processes, after a fit of force constants to given forces (8 atoms, 1,331 three-phonon q-points): 2.0 min on 16 vCPUs (AMD EPYC).", "Together these used 1.8 vCPU-hours."]}}